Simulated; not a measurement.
{"formula": "ScCo6Ge6", "space_group": "Imm2", "property": "relaxed structure and formation energy", "method": {"name": "r²SCAN", "program": "dft", "known_error": "On magnetic metals in our tests, it missed measured formation enthalpies by 0.08 eV per atom and volumes by 2% on average. Its competing phases and elements may have used any of our builds. Put on one zero, their energies agreed within 0.13 meV per atom in nine of ten, but about one magnetic run in fifty ended in another state."}, "notes": ["A learned potential took the relaxation's first steps, and DFT finished it. No distortion of lower symmetry was looked for, except any that an order of spins or orbitals brings, so the crystal may be unstable against one.", "The hull is built from a list of measured and predicted phases of these elements, in the same method. Most of those were relaxed by a learned potential and then loosely by DFT, which in a few left the potential's cell as it was.", "In our tests the cohesive energies of 22 transition metals missed by 0.4 eV per atom on average, and a compound carries its elements' errors in proportion.", "The states at the Fermi level are averaged over about 0.1 eV.", "A label such as Co1 counts that element's sites, in the structure's order.", "The formation energy is relative to hcp Sc (ferromagnetic in r²SCAN, unlike the real metal; the moments lower that metal by about 40 meV per Sc atom), ferromagnetic fcc Co (lower in r²SCAN than its usual form) and diamond Ge.", "r²SCAN puts the magnetic metals Cr, Fe and Co too low in energy beside many of their compounds, so one that has been made can seem unstable, most of all where that element is among its competing phases. In our tests, the formation energies of CoSb, Co₂P, Zr₂Co, HfCo₂, FeGe, FeSi and Cr₃Si lay about 0.1 to 0.2 eV per atom above measured ones, but those of Pt's alloys with Cr or Fe (CrPt₃, FePt, FePt₃ and Fe₃Pt) lay about as far below."], "caution": "Some of these results are doubtful; see the notes after them.", "values": {"formation_energy_eV_per_atom": -0.21, "energy_above_hull_meV_per_atom": 33, "cohesive_energy_eV_per_atom": 4.49, "band_gap_eV": 0.0, "states_at_fermi_level_per_eV_per_atom": 0.31, "unenhanced_sommerfeld_coefficient_mJ_per_K2_per_mol_of_atoms": 0.73, "density_g_per_cm3": 8.28, "volume_Å3_per_atom": 12.86, "magnetic_order": "antiferromagnetic", "kind_of_order_is_decided_in_this_method": true, "net_moment_μB_per_formula_unit": 0.0, "dimensions_of_bonding": 3, "is_polar": true, "nearest_neighbours_Å": {"Co–Ge": 2.39, "Ge–Ge": 2.44, "Sc–Ge": 2.63}, "neighbours": {"Sc": "8 Ge (2 at 2.63, 2 at 2.88 and 4 at 2.89 Å) and 12 Co at 3.06 to 3.28 Å", "Co1": "6 Ge at 2.39 to 2.72 Å, 4 Co at 2.51 Å and 1 Sc at 3.07 Å", "Co2": "6 Ge at 2.41 to 2.72 Å, 4 Co (2 at 2.51 and 2 at 2.52 Å) and 2 Sc at 3.06 and 3.25 Å [distorted icosahedron]", "Ge1": "1 Ge at 2.44 Å, 6 Co (3 at 2.48 and 3 at 2.72 Å) and 1 Sc at 2.63 Å", "Ge2": "6 Co (2 at 2.41 and 4 at 2.42 Å), 3 Ge (1 at 2.86 and 2 at 2.90 Å) and 2 Sc at 2.88 and 2.89 Å", "Ge3": "6 Co (2 at 2.39, 2 at 2.41 and 2 at 2.42 Å), 3 Ge (1 at 2.89 and 2 at 2.90 Å) and 1 Sc at 2.89 Å"}, "lowest_mixture_of_other_formulas": [{"formula": "CoGe", "space_group": "Pnma", "share_of_atoms": 0.654, "formation_energy_eV_per_atom": -0.104, "structure_is_by_analogy": true}, {"formula": "Sc4Co7Ge6", "space_group": "Im-3m", "share_of_atoms": 0.327, "formation_energy_eV_per_atom": -0.536, "structure_is_from": "the Materials Project"}, {"formula": "Ge", "share_of_atoms": 0.019}], "energy_above_that_mixture_meV_per_atom": 33}, "structure": {"cell": {"a": 7.695, "b": 8.665, "c": 5.016}, "sites": [["Sc", "2a", 0, 0, 0], ["Co", "4c", 0.253, 0, 0.4742], ["Co", "8e", 0.2493, 0.2626, 0.2621], ["Ge", "4c", 0.3413, 0, 0.9993], ["Ge", "4d", 0, 0.1652, 0.4993], ["Ge", "4d", 0, 0.3334, 0]], "relaxed_in": "r²SCAN", "before_relaxation": {"source": "a calculated one from the Alexandria database", "space_group": "Immm", "cell": {"a": 5.057, "b": 7.764, "c": 8.745}, "sites": [["Sc", "2a", 0, 0, 0], ["Co", "4h", 0, 0.2474, 0.5], ["Co", "8k", 0.25, 0.25, 0.25], ["Ge", "4g", 0, 0.3404, 0], ["Ge", "4i", 0, 0, 0.3333], ["Ge", "4j", 0.5, 0, 0.1652]]}}, "notes_on_the_results": {"notes": ["The crystal's relaxation began in space group Immm with 13 atoms in the primitive cell, and didn't keep that symmetry.", "Another structure of this formula, one from the Materials Project in space group P6/mmm, lies 2 meV per atom above the crystal, which counts as a tie, and has nearly the same volume.", "DFT often gives a metal weak moments that the real one lacks, so this one's may not be real."]}, "run_times": {"relaxation_and_ground_state": ["The learned potential PET-OMat, first guess at the structure, which DFT may not use (13 atoms): 9 s on 4 vCPUs (AMD EPYC).", "r²SCAN single point, 6 runs (13 atoms): from 17 s (180 k-points, light settings) to 92 s (180 k-points, spin-polarised, light settings) on 4 vCPUs (Intel Xeon), summing to 4.5 min.", "r²SCAN single point, 26 runs: from 11 s (13 atoms, 180 k-points, spin-polarised, light settings) to 3.5 min (26 atoms, 300 k-points, spin-polarised) on 16 vCPUs, summing to 21 min.", "r²SCAN relaxation, 7 runs: from 17 s (13 atoms, 256 k-points, 6 steps) to 9.4 min (26 atoms, 135 k-points, spin-polarised, 14 steps) on 16 vCPUs (Intel Xeon), summing to 30 min.", "r²SCAN single point with band energies (26 atoms, 300 k-points, bands at 222 k-points, spin-polarised): 9.8 min on 16 vCPUs (Intel Xeon).", "Together these used 17 vCPU-hours."]}}